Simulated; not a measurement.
{"formula": "Mn5SnO8", "space_group": "P1", "property": "magnetic ground state among collinear orders", "method": {"name": "r²SCAN+U (U = 1.7 eV on Mn)", "program": "dft", "known_error": "On oxides and halides with a U in our tests, it told rightly whether a magnet has a net moment or is an antiferromagnet in 158 of 184, missed measured ordered moments by 0.3 μB on average, and gave an order to 10 of 11 that really have none. Its competing phases and elements may have used any of our builds. Put on one zero, their energies agreed within 0.13 meV per atom in nine of ten, but about one magnetic run in fifty ended in another state."}, "notes": ["The moments are spins alone, and a site's is that within a sphere whose radius is about 0.4 of its atom's shortest bond.", "A label such as Mn1 counts that element's sites, in the structure's order.", "The values with spin–orbit coupling rest on a further run, with no atom moved and the spins started along c. All the others leave it out.", "In our tests on oxides, the gap in r²SCAN with a U missed measured ones by 0.5 eV on average, and was about as often too wide as too narrow."], "caution": "Some of these results are doubtful; see the notes after them.", "values": {"magnetic_order": "ferrimagnetic", "kind_of_order_is_decided_in_this_method": true, "net_moment_μB_per_formula_unit": 0.0, "site_moments_μB": {"Mn1": 4.16, "Mn2": -4.13, "Mn3": 4.12, "Mn4": -3.41, "Mn5": -4.15, "Mn6": 4.0, "Mn7": -3.98, "Mn8": -3.31, "Mn9": 3.33, "Mn10": 3.41, "O2": -0.08, "O4": 0.08, "O5": 0.08, "O7": 0.05, "O8": -0.13, "O9": 0.07, "O11": -0.06}, "with_spin_orbit": {"sizes_of_spin_moments_μB": {"Mn": {"from": 3.31, "to": 4.16}}}, "without_it_on_the_same_k_points": {"sizes_of_spin_moments_μB": {"Mn": {"from": 3.31, "to": 4.16}}}, "list_of_orders": [{"order": "the ground state's order (spins opposed in all of the Mn5–Mn9 pairs at 2.95 Å, all of the Mn1–Mn8 pairs at 2.98 Å, none of the Mn1–Mn10 pairs at 3.02 Å, all of the Mn2–Mn3 pairs at 3.10 Å, none of the Mn2–Mn5 pairs at 3.15 Å and none of the Mn4–Mn7 pairs at 3.61 Å)", "energy_meV_per_magnetic_atom": -34}, {"order": "spins opposed in all of the Mn5–Mn9 pairs at 2.95 Å, all of the Mn1–Mn8 pairs at 2.98 Å, none of the Mn1–Mn10 pairs at 3.02 Å, all of the Mn2–Mn3 pairs at 3.10 Å, all of the Mn2–Mn5 pairs at 3.15 Å and none of the Mn4–Mn7 pairs at 3.61 Å", "energy_meV_per_magnetic_atom": -34}, {"order": "spins opposed in all of the Mn5–Mn9 pairs at 2.95 Å, all of the Mn1–Mn8 pairs at 2.98 Å, none of the Mn1–Mn10 pairs at 3.02 Å, none of the Mn2–Mn3 pairs at 3.10 Å, none of the Mn2–Mn5 pairs at 3.15 Å and none of the Mn4–Mn7 pairs at 3.61 Å", "energy_meV_per_magnetic_atom": -33}, {"order": "parallel spins", "energy_meV_per_magnetic_atom": 0}]}, "structure": {"cell": {"a": 6.062, "b": 6.21, "c": 10.523, "alpha": 87.8, "beta": 73.56, "gamma": 61.61}, "sites": [["Mn", "1a", 0, 0, 0], ["Mn", "1a", -0.009, 0.2424, 0.2444], ["Mn", "1a", -0.0002, 0.9746, 0.5007], ["Mn", "1a", 0.0062, 0.73, 0.744], ["Mn", "1a", 0.0106, 0.4825, 0.4978], ["Mn", "1a", 0.3787, 0.5608, 0.185], ["Mn", "1a", 0.3899, 0.04, 0.6869], ["Mn", "1a", 0.4814, 0.0102, 0.0032], ["Mn", "1a", 0.49, 0.4858, 0.5015], ["Mn", "1a", 1.0005, 0.4852, 0.9984], ["Sn", "1a", 0.605, 0.9224, 0.3113], ["Sn", "1a", 0.6104, 0.4298, 0.8104], ["O", "1a", 0.2145, 0.6272, 0.8776], ["O", "1a", 0.2212, 0.3854, 0.1122], ["O", "1a", 0.2222, 0.129, 0.3794], ["O", "1a", 0.231, 0.8448, 0.6361], ["O", "1a", 0.2666, 0.1158, 0.8882], ["O", "1a", 0.2673, 0.6115, 0.3887], ["O", "1a", 0.2623, 0.8978, 0.1153], ["O", "1a", 0.2697, 0.3777, 0.617], ["O", "1a", 0.7285, 0.8795, 0.1116], ["O", "1a", 0.7322, 0.1058, 0.8809], ["O", "1a", 0.7313, 0.5971, 0.3835], ["O", "1a", 0.7377, 0.3582, 0.6137], ["O", "1a", 0.7541, 0.1038, 0.3722], ["O", "1a", 0.7836, 0.6009, 0.8686], ["O", "1a", 0.7785, 0.3685, 0.105], ["O", "1a", 0.7888, 0.8243, 0.6305]], "relaxed_in": "r²SCAN+U (U = 1.7 eV on Mn)", "starting_structure": "a calculated one from the Materials Project"}, "ground_state": {"method": "r²SCAN+U", "program": "dft", "energy_above_hull_meV_per_atom": 85}, "notes_on_the_results": {"notes": ["By their coarse meshes of k-points, the list's energies can be several meV off.", "Another structure of this formula, one built by analogy in space group R-3m, lies 50 meV per atom below the crystal.", "Its opposed Mn moments are equal, as in an antiferromagnet, and it counts as ferrimagnetic only because no symmetry relates their sites. Spins are opposed in all of the Mn3–Mn4 pairs at 2.93 Å and in all of the Mn5–Mn9 pairs at 2.93 Å.", "This is the lowest state found from 59 collinear starts. The list's distances and energies, per Mn, are from rougher runs with fewer k-points, on the structure relaxed from parallel spins. With the two compared states relaxed and with the full k-points, this state lies 38 meV per Mn below parallel spins. The list leaves out further states, from −32 up. In the list, the state at 0 is a metal.", "The electrons with a U may settle in several states, and this is the lowest that a search found in this cell."]}}